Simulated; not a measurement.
{"formula": "InBF4", "space_group": "Pmn2_1", "property": "electric field gradients and quadrupole couplings", "method": {"name": "r²SCAN", "program": "dft", "known_error": "In our tests on 74 crystals, 83 quadrupole couplings of various elements lay typically 10% from the measured ones, and within 25% four times in five, though small ones can be far off."}, "notes": ["The gradients are for atoms at rest. Vzz is the tensor's principal value of largest size. A coupling is the size of eQVzz/h, for the isotope's tabulated quadrupole moment Q (Stone, IAEA, INDC(NDS)-0833, 2021). A site's number counts its element's sites in the structure's order.", "Spin–orbit coupling is left out, which can move the gradients at and beside In. In our tests it moved some heavy elements' by next to nothing, and Bi's in Bi₂Se₃ by over half.", "The remaining notes are on the crystal's structure and ground state.", "The gap of a halide in r²SCAN is typically 25 to 35% too narrow, by our tests."], "caution": "The crystal's structure or ground state is in some doubt; see the notes after the results.", "values": {"sites": {"In": {"Vzz_1e21_V_per_m2": -3.43, "asymmetry": 0.56, "Vzz_axis": "at 19° to its shortest bond (to F)", "isotope": "115In", "quadrupole_coupling_size_MHz": 64.1, "highest_NQR_line_MHz": 10.4}, "B": {"Vzz_1e21_V_per_m2": 0.15, "asymmetry": 0.09, "isotope": "11B", "quadrupole_coupling_size_MHz": 0.147, "highest_NQR_line_MHz": 0.073}, "F1": {"Vzz_1e21_V_per_m2": 14.0, "asymmetry": 0.11}, "F2": {"Vzz_1e21_V_per_m2": 15.3, "asymmetry": 0.08}, "F3": {"Vzz_1e21_V_per_m2": 14.2, "asymmetry": 0.11}}}, "structure": {"cell": {"a": 7.422, "b": 4.93, "c": 5.549}, "sites": [["In", "2a", 0, 0.2851, 0], ["B", "2a", 0, 0.7568, 0.5025], ["F", "2a", 0, 0.4744, 0.5361], ["F", "2a", 0, 0.8783, 0.7328], ["F", "4b", 0.1533, 0.8361, 0.3737]], "relaxed_in": "r²SCAN", "starting_structure": "a calculated one from the Alexandria database"}, "ground_state": {"method": "r²SCAN", "program": "dft", "energy_above_hull_meV_per_atom": 16, "magnetic_order": "none"}, "notes_on_the_results": {"notes": ["By Löwdin's projections, In's p orbital along the axis of Vzz holds 0.18 electrons, and the two across it 0.13 each on average. These counts move charge from anions to cations, so they compare only between sites with like neighbours, and to about 0.03 electron. In our tests an imbalance of under 0.2 electron followed the gradient poorly.", "The remaining notes are on the crystal's structure and ground state.", "The crystal's relaxation moved far from the starting structure.", "The crystal lies 16 meV per atom above another structure of this formula, a measured one (COD 1511123) in space group Pnma."]}, "run_times": {"this_property": ["r²SCAN single point with electric field gradients (12 atoms, 200 k-points): 18 s on 4 vCPUs (AMD EPYC).", "r²SCAN single point (12 atoms, 200 k-points): 24 s on 4 vCPUs (AMD EPYC).", "Together these used 2.8 vCPU-minutes."]}}